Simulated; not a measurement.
{"material": "PtSeS on WS₂", "family": "stacked monolayers of transition-metal dichalcogenides", "design": {"first": "WS2", "second": "PtSeS"}, "what": "The band offsets of one monolayer on another. The barrier for an electron is the second sheet's conduction edge less the first's, and for a hole the first's valence edge less the second's. Where a sheet's two faces are of different elements, the one named last faces the other sheet. A polar sheet's free structure may be given either way up. No sheet's stability was tested. Structures are Cartesian, in Å.", "method": "Each free sheet is relaxed in r²SCAN+rVV10 within its structure type, after a rough relaxation in PBEsol. Its band edges against the vacuum are HSE06's, with r²SCAN's shift by spin–orbit coupling. A slightly strained common cell, relaxed in r²SCAN+rVV10, adds the dipole that joining makes. It stands for a twisted or incommensurate stack, on which the spacing and binding depend. The sheets' mixing of states and screening of each other are left out, as are excitons, and an alloy is one ordered cell. All is in VASP, without spin polarisation.", "check_against_measurements": {"summary": "Five measured barriers for electrons, all between dichalcogenides of Mo, W or Pt, were missed by 0.07 eV on average, and the difference between two that share a sheet by 0.13 eV, against 0.29 for predicting no change. Three are differences of excitons' energies that neglect their binding, so are probably too small (Baranowski 2017, Catanzaro 2023, Zhao 2024), one is converted from a valence offset (Li 2021, with Goryca 2019's gaps), and the only one from tunnelling spectra was missed by 0.26 eV (Zhang 2025). No polar sheet, no sheet of Zr, Hf or Pd, and no gap or binding energy was checked.", "properties": {"barrier for electrons": {"bar": "missed, with only five measured junctions and four independent changes, where it asks for six of each (their error in a change was 0.13 eV, against 0.29 for predicting none)", "least_change_taken_as_resolved": "0.3 eV"}}, "failed": {"barrier for holes": "an error in a change of 1.12 eV, against a bar of 0.35 and 1.07 for predicting no change, mostly through three doubtful measurements among nine"}}, "first": {"name": "WS2", "formula": "WS2", "structure_type": "trigonal prisms, like MoS₂", "edges_against_the_facing_vacuum_eV": {"r2SCAN": {"valence": -5.894, "conduction": -3.929}, "HSE06": {"valence": -6.093, "conduction": -3.777}, "HSE06_with_spin_orbit_shift": {"valence": -5.878, "conduction": -3.834}}, "edges_in_this_cell's_zone": ["K", "K"], "gap_eV": 2.044, "least_direct_gap_eV": 2.044, "vacuum_rise_from_far_to_facing_side_eV": -0.0, "before_relaxing": {"symbols": ["S", "W", "S"], "cell": [[3.1702, 0.0, 0.0], [-1.5851, 2.745474, 0.0], [0.0, 0.0, 17.166287]], "positions": [[0.0, 1.830316, 7.0], [0.0, 0.0, 8.583144], [0.0, 1.830316, 10.166287]]}, "relaxed": {"symbols": ["S", "W", "S"], "cell": [[3.173337, 0.0, 0.0], [-1.586668, 2.74819, 0.0], [0.0, 0.0, 17.126216]], "positions": [[-0.0, 1.832127, 7.0], [-0.0, 0.0, 8.563108], [-0.0, 1.832127, 10.126216]]}}, "second": {"name": "PtSeS", "formula": "PtSeS", "structure_type": "octahedra, like CdI₂", "edges_against_the_facing_vacuum_eV": {"r2SCAN": {"valence": -6.623, "conduction": -4.838}, "HSE06": {"valence": -6.923, "conduction": -4.655}, "HSE06_with_spin_orbit_shift": {"valence": -6.786, "conduction": -4.675}}, "edges_in_this_cell's_zone": ["Γ", "0.45 Å⁻¹ from Γ"], "gap_eV": 2.111, "least_direct_gap_eV": 2.29, "vacuum_rise_from_far_to_facing_side_eV": 0.744, "before_relaxing": {"symbols": ["S", "Pt", "Se"], "cell": [[3.4463, 0.0, 0.0], [-1.72315, 2.984583, 0.0], [0.0, 0.0, 16.970596]], "positions": [[-0.0, 1.989722, 7.0], [0.0, 0.0, 8.359818], [1.72315, 0.994861, 9.970596]]}, "relaxed": {"symbols": ["S", "Pt", "Se"], "cell": [[3.606292, 0.0, 0.0], [-1.803146, 3.12314, 0.0], [0.0, 0.0, 16.576884]], "positions": [[-0.0, 2.082093, 7.0], [-0.0, 0.0, 8.224162], [1.803146, 1.041047, 9.576884]]}}, "alignment": "type II, with electrons in PtSeS and holes in WS₂, 1.27 eV apart", "barriers_from_first_into_second_eV": {"electron": -0.771, "hole": 0.838}, "stack": {"principal_strains": [[-0.0079, -0.0079], [0.0081, 0.0081]], "spacing_A": 3.395, "rigid_binding_meV_per_A2": 16.19, "rise_of_second_sheet_by_the_dipole_eV": 0.071, "before_relaxing": {"symbols": ["S", "W", "S", "S", "W", "S", "S", "W", "S", "S", "W", "S", "S", "Pt", "Se", "S", "Pt", "Se", "S", "Pt", "Se"], "cell": [[6.296677, 0.0, 0.0], [-3.148339, 5.453082, 0.0], [0.0, 0.0, 23.1051]], "positions": [[-0.0, 1.817694, 7.0], [0.0, 0.0, 8.563108], [-0.0, 1.817694, 10.126216], [-1.57417, 4.544235, 7.0], [-1.574169, 2.726541, 8.563108], [-1.57417, 4.544235, 10.126216], [3.148338, 1.817694, 7.0], [3.148339, 0.0, 8.563108], [3.148338, 1.817694, 10.126216], [1.574169, 4.544235, 7.0], [1.574169, 2.726541, 8.563108], [1.574169, 4.544235, 10.126216], [2.408893, 0.17, 13.528216], [3.458339, 1.987694, 14.752378], [1.359446, 1.987694, 16.1051], [-0.739446, 1.987694, 13.528216], [0.31, 3.805388, 14.752378], [-1.788893, 3.805388, 16.1051], [2.408893, 3.805388, 13.528216], [0.31, 0.17, 14.752378], [4.507785, 0.17, 16.1051]]}, "relaxed": {"symbols": ["S", "W", "S", "S", "W", "S", "S", "W", "S", "S", "W", "S", "S", "Pt", "Se", "S", "Pt", "Se", "S", "Pt", "Se"], "cell": [[6.296677, 0.0, 0.0], [-3.148339, 5.453082, 0.0], [0.0, 0.0, 23.094005]], "positions": [[9.5e-05, 1.817472, 7.0], [-0.000152, -0.000823, 8.575091], [0.003933, 1.816888, 10.143719], [-1.574471, 4.543915, 7.000828], [-1.574158, 2.725954, 8.575662], [-1.575421, 4.541324, 10.151344], [3.148296, 1.817656, 7.001152], [3.147063, 0.000391, 8.575828], [3.148977, 1.817883, 10.153804], [1.573912, 4.544262, 7.000519], [1.575185, 2.727028, 8.575203], [1.570225, 4.546936, 10.148904], [2.410656, 0.172328, 13.542556], [3.458835, 1.988208, 14.757809], [1.358781, 1.987832, 16.094005], [-0.74559, 1.988917, 13.547355], [0.310429, 3.806209, 14.754378], [-1.787866, 3.806277, 16.093531], [2.411272, 3.801687, 13.544362], [0.310932, 0.170402, 14.753453], [4.509098, 0.169299, 16.093758]]}}, "run_times": ["r²SCAN+rVV10 relaxation of a free sheet in VASP, on 10×10 k-points (3 atoms): 177 s on 16 vCPUs (AMD EPYC).", "r²SCAN and HSE06 bands of a free sheet in VASP, on 18×18 k-points, 2 runs (3 atoms): 274 to 328 s each on 16 vCPUs (AMD EPYC).", "r²SCAN bands of a free sheet with spin–orbit coupling in VASP, on 36×36 k-points, 2 runs (3 atoms): 374 to 400 s each on 16 vCPUs (AMD EPYC, Intel Xeon).", "r²SCAN+rVV10 relaxation of a free sheet in VASP, on 9×9 k-points (3 atoms): 334 s on 16 vCPUs (Intel Xeon).", "r²SCAN+rVV10 search for the stack's spacing in VASP, on 4×4 k-points (21 atoms): 139 s on 16 vCPUs (AMD EPYC).", "r²SCAN+rVV10 relaxation of the stack in VASP, on 4×4 k-points (21 atoms): 483 s on 16 vCPUs (Intel Xeon).", "r²SCAN+rVV10 energy and dipole of the stack in VASP, on 4×4 k-points (21 atoms): 225 s on 16 vCPUs (Intel Xeon).", "r²SCAN+rVV10 energy and dipole of the stack's lower sheet in VASP, on 4×4 k-points (12 atoms): 258 s on 16 vCPUs (AMD EPYC).", "r²SCAN+rVV10 energy and dipole of the stack's upper sheet in VASP, on 4×4 k-points (9 atoms): 85 s on 16 vCPUs (AMD EPYC)."]}